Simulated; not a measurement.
{"material": "amorphous Ta₀.₆Mg₀.₄O₁.₉ on GaN", "family": "amorphous insulators on GaN and silicon carbide", "design": {"channel": "GaN", "host": "Ta", "guest": "Mg", "share": 0.4, "nitrogen": 0}, "what": "one cell of amorphous Ta₀.₆Mg₀.₄O₁.₉", "formula": "Mg15Ta22O70", "method": "Quenched from the melt with the learned potential PET-MAD, which also gave the vibrations, and relaxed with its cell in r²SCAN (our DFT code). The gap with vibrations is from one snapshot, so its difference from the gap at rest is noisy. A gap is at Γ. It passes over one filled level for every 20 anions, and up to as many empty ones that are spread over fewer than ten atoms. The optical permittivity is from r²SCAN in VASP.", "check_against_measurements": {"summary": "Barriers for holes were compared with 18 photoemission values from three groups, mostly of simple oxides on GaN. A change of insulator within one group's values was 0.63 eV off, against 1.03 eV for predicting no change, but among the metal oxides alone it was hardly better than predicting no change. Barriers for electrons failed the same check (1.6 eV off, no better than no change), and oxynitrides, the interface's own dipole and the other properties are unchecked.", "properties": {"barrier for holes": {"bar": "missed, with an error in a change of 0.63 eV, where 0.5 was allowed and predicting no change gives 1.03", "least_change_taken_as_resolved": "0.65 eV"}}, "failed": {"barrier for electrons": "an error in a change of 1.63 eV, against a bar of 0.50 and 1.60 for predicting no change"}}, "known_limit": "Against 12 measured cases on GaN and SiC, ten of this method's conduction edges were within about 0.8 eV, as often high as low. MgO's was about 3 eV too low, and that of an oxide of Al and Ti 1.5 eV too high. So a change in the barrier for electrons between insulators was no better than predicting none.", "caveats": ["By our own rule, a cell is partly crystallised if its cations' strongest Bragg peak is over half a perfect crystal's. Glassy ones have 0.15 to 0.4 of it, and some lie between.", "The hybrid's gaps of these glasses can miss those of real films by about 2 eV either way. Silica's is 9.9 eV against a measured 8.9 (Afanas'ev and Stesmans, 2000), and MgO's barriers on GaN are 2.3 eV for holes and 0.1 for electrons, against a measured 1.2 and 2.8 (Supardan and colleagues, 2019)."], "quench_ps": 14.4, "partly_crystallised": false, "density_g_cm3": 5.775, "optical_permittivity_zz": 3.411, "gap_ev": {"r2scan": 4.33, "hse06": 5.441, "dielectric_dependent_pbe0": 6.624, "dielectric_dependent_pbe0_with_vibrations": 6.271}, "cations": {"Mg": {"anions_around": 4.533, "median_bond_angstrom": 2.006}, "Ta": {"anions_around": 5.455, "median_bond_angstrom": 1.955}}, "largest_force_left_ev_angstrom": 0.062, "structure_from_learned_potential": {"lattice_angstrom": [[11.64, 0.0, 0.0], [0.0, 11.64, 0.0], [0.0, 0.0, 11.64]], "sites_fractional": [["Ta", 0.5226, 0.5946, 0.0223], ["Ta", 0.4207, 0.3025, 0.3888], ["Mg", 0.5949, 0.3242, 0.1351], ["O", 0.9834, 0.9529, 0.9805], ["O", 0.1858, 0.6473, 0.7618], ["Ta", 0.9031, 0.8993, 0.8391], ["O", 0.5393, 0.9334, 0.8639], ["Ta", 0.1691, 0.2891, 0.6115], ["O", 0.1963, 0.4867, 0.6187], ["O", 0.0182, 0.9367, 0.7216], ["O", 0.2828, 0.6342, 0.4773], ["Ta", 0.3537, 0.512, 0.5479], ["O", 0.3847, 0.547, 0.0927], ["Ta", 0.322, 0.0377, 0.5386], ["O", 0.0782, 0.6965, 0.082], ["O", 0.9072, 0.962, 0.484], ["O", 0.0731, 0.1678, 0.5992], ["O", 0.2098, 0.9371, 0.6145], ["O", 0.6686, 0.9706, 0.3787], ["Ta", 0.26, 0.4482, 0.0341], ["O", 0.0429, 0.3712, 0.7039], ["Mg", 0.3608, 0.7515, 0.39], ["O", 0.5443, 0.5234, 0.8801], ["O", 0.2682, 0.8609, 0.0111], ["O", 0.4605, 0.997, 0.6001], ["Ta", 0.9001, 0.2637, 0.2034], ["Ta", 0.2286, 0.9496, 0.2872], ["Ta", 0.6046, 0.5412, 0.7237], ["O", 0.6262, 0.7225, 0.048], ["Mg", 0.633, 0.8004, 0.8988], ["Mg", 0.0966, 0.5961, 0.52], ["O", 0.7706, 0.1672, 0.4951], ["O", 0.1704, 0.4912, 0.1662], ["O", 0.1603, 0.0198, 0.413], ["O", 0.0664, 0.2755, 0.1942], ["O", 0.8501, 0.3119, 0.8111], ["Mg", 0.942, 0.0124, 0.1342], ["O", 0.1116, 0.4443, 0.9574], ["O", 0.7303, 0.5191, 0.3601], ["Ta", 0.6693, 0.665, 0.398], ["Mg", 0.3089, 0.1958, 0.8152], ["O", 0.6304, 0.1686, 0.6978], ["O", 0.9842, 0.5408, 0.8228], ["O", 0.9304, 0.3886, 0.3116], ["Mg", 0.981, 0.5452, 0.0087], ["Mg", 0.3193, 0.2147, 0.1766], ["O", 0.5635, 0.2662, 0.4629], ["Mg", 0.5425, 0.912, 0.4716], ["O", 0.9383, 0.5384, 0.5752], ["O", 0.2315, 0.3336, 0.7724], ["Mg", 0.1499, 0.6491, 0.2314], ["O", 0.583, 0.3971, 0.6572], ["O", 0.8628, 0.615, 0.1173], ["O", 0.0808, 0.7478, 0.5859], ["O", 0.8024, 0.3681, 0.5866], ["Ta", 0.1143, 0.3944, 0.3088], ["Ta", 0.8968, 0.4513, 0.7065], ["O", 0.8038, 0.8035, 0.9517], ["O", 0.3229, 0.345, 0.5325], ["O", 0.3629, 0.9204, 0.4073], ["O", 0.7843, 0.7477, 0.4722], ["O", 0.8915, 0.1133, 0.273], ["O", 0.4461, 0.7284, 0.9322], ["Ta", 0.1099, 0.8424, 0.0275], ["O", 0.6594, 0.2773, 0.9841], ["Ta", 0.6674, 0.2673, 0.5855], ["Mg", 0.0503, 0.0082, 0.5578], ["O", 0.8853, 0.1666, 0.0541], ["O", 0.434, 0.577, 0.6749], ["O", 0.0906, 0.5527, 0.3566], ["O", 0.3325, 0.0487, 0.8808], ["O", 0.3632, 0.1541, 0.4255], ["Ta", 0.3813, 0.9, 0.891], ["O", 0.2885, 0.1608, 0.6477], ["Mg", 0.769, 0.4876, 0.1945], ["Mg", 0.3532, 0.6549, 0.8072], ["O", 0.0756, 0.799, 0.8708], ["Mg", 0.8582, 0.4548, 0.4498], ["O", 0.3132, 0.8233, 0.7683], ["Ta", 0.8047, 0.0436, 0.4026], ["O", 0.472, 0.2759, 0.2347], ["O", 0.861, 0.7746, 0.7295], ["O", 0.2448, 0.7815, 0.2717], ["O", 0.694, 0.7213, 0.2507], ["Ta", 0.1418, 0.8156, 0.7094], ["O", 0.2976, 0.514, 0.8858], ["O", 0.6584, 0.6112, 0.5747], ["Ta", 0.1486, 0.4884, 0.7927], ["O", 0.7581, 0.5196, 0.7702], ["O", 0.63, 0.7125, 0.7579], ["O", 0.6158, 0.4958, 0.1127], ["O", 0.1065, 0.3434, 0.4607], ["O", 0.6623, 0.8947, 0.612], ["O", 0.0976, 0.9358, 0.1714], ["O", 0.2693, 0.3328, 0.2994], ["Mg", 0.62, 0.0094, 0.7325], ["O", 0.8796, 0.3953, 0.0575], ["O", 0.3047, 0.0531, 0.1989], ["Ta", 0.8125, 0.282, 0.9606], ["O", 0.7851, 0.9946, 0.8103], ["O", 0.5256, 0.7402, 0.4233], ["O", 0.7449, 0.3088, 0.2135], ["Ta", 0.7361, 0.7586, 0.6339], ["O", 0.4509, 0.4717, 0.4225], ["O", 0.3092, 0.2989, 0.031], ["Ta", 0.7834, 0.7542, 0.1132], ["O", 0.8525, 0.879, 0.1776]]}, "structure_after_r2scan": {"lattice_angstrom": [[11.645, -0.104, 0.063], [-0.104, 11.654, -0.03], [0.063, -0.03, 11.581]], "sites_fractional": [["Ta", 0.5211, 0.5969, 0.0243], ["Ta", 0.421, 0.305, 0.3873], ["Mg", 0.5945, 0.325, 0.1324], ["O", 0.9873, 0.955, 0.9807], ["O", 0.1868, 0.649, 0.7616], ["Ta", 0.9049, 0.9016, 0.8406], ["O", 0.5427, 0.9348, 0.8659], ["Ta", 0.1695, 0.2878, 0.6122], ["O", 0.1985, 0.4876, 0.6193], ["O", 0.0227, 0.9382, 0.7234], ["O", 0.2845, 0.6356, 0.4782], ["Ta", 0.3554, 0.5148, 0.5475], ["O", 0.3825, 0.5472, 0.0945], ["Ta", 0.3257, 0.0403, 0.5392], ["O", 0.0777, 0.6961, 0.0824], ["O", 0.9061, 0.9618, 0.4857], ["O", 0.0746, 0.1648, 0.6012], ["O", 0.2129, 0.9382, 0.6141], ["O", 0.6697, 0.9652, 0.3751], ["Ta", 0.2585, 0.4467, 0.0333], ["O", 0.0427, 0.3716, 0.7026], ["Mg", 0.3607, 0.753, 0.388], ["O", 0.5429, 0.5227, 0.8826], ["O", 0.2686, 0.8624, 0.0119], ["O", 0.4637, 0.0011, 0.5971], ["Ta", 0.8974, 0.2639, 0.2019], ["Ta", 0.2298, 0.9489, 0.2861], ["Ta", 0.6046, 0.54, 0.7259], ["O", 0.6247, 0.7265, 0.0524], ["Mg", 0.632, 0.8015, 0.9016], ["Mg", 0.099, 0.596, 0.522], ["O", 0.7649, 0.1623, 0.4966], ["O", 0.1687, 0.4908, 0.1661], ["O", 0.1585, 0.0169, 0.4111], ["O", 0.0645, 0.2755, 0.1928], ["O", 0.8505, 0.3095, 0.8082], ["Mg", 0.9431, 0.0134, 0.1346], ["O", 0.1104, 0.4439, 0.9575], ["O", 0.7292, 0.5161, 0.3613], ["Ta", 0.6661, 0.6601, 0.4009], ["Mg", 0.3082, 0.1988, 0.8187], ["O", 0.6285, 0.1705, 0.7018], ["O", 0.9847, 0.5399, 0.8223], ["O", 0.9305, 0.3881, 0.3115], ["Mg", 0.9795, 0.5448, 0.0069], ["Mg", 0.318, 0.2153, 0.1748], ["O", 0.562, 0.2685, 0.462], ["Mg", 0.5435, 0.91, 0.472], ["O", 0.9396, 0.5365, 0.5751], ["O", 0.2284, 0.3329, 0.7728], ["Mg", 0.1476, 0.6482, 0.2312], ["O", 0.5809, 0.3961, 0.6592], ["O", 0.8609, 0.614, 0.1143], ["O", 0.0818, 0.7487, 0.5861], ["O", 0.8005, 0.3666, 0.5854], ["Ta", 0.1137, 0.3933, 0.3094], ["Ta", 0.8958, 0.4494, 0.7065], ["O", 0.8041, 0.8049, 0.9516], ["O", 0.3237, 0.3473, 0.5318], ["O", 0.3635, 0.9218, 0.4057], ["O", 0.783, 0.7459, 0.4711], ["O", 0.8882, 0.1141, 0.2731], ["O", 0.4474, 0.7292, 0.9329], ["Ta", 0.1098, 0.8426, 0.0282], ["O", 0.6581, 0.275, 0.9822], ["Ta", 0.6645, 0.2664, 0.5859], ["Mg", 0.0522, 0.0048, 0.5572], ["O", 0.8822, 0.1644, 0.0536], ["O", 0.4357, 0.5785, 0.6759], ["O", 0.0911, 0.5509, 0.3585], ["O", 0.335, 0.0493, 0.8774], ["O", 0.3609, 0.1559, 0.4232], ["Ta", 0.3835, 0.9024, 0.8916], ["O", 0.2908, 0.1629, 0.6487], ["Mg", 0.7661, 0.488, 0.1936], ["Mg", 0.3532, 0.6569, 0.8078], ["O", 0.0737, 0.7978, 0.8709], ["Mg", 0.8575, 0.4555, 0.449], ["O", 0.316, 0.8251, 0.768], ["Ta", 0.8042, 0.0403, 0.4035], ["O", 0.4708, 0.2757, 0.2324], ["O", 0.8624, 0.7782, 0.7279], ["O", 0.244, 0.7811, 0.2706], ["O", 0.6953, 0.715, 0.2527], ["Ta", 0.1439, 0.8161, 0.7101], ["O", 0.2965, 0.5143, 0.885], ["O", 0.6576, 0.6102, 0.5761], ["Ta", 0.1475, 0.489, 0.7925], ["O", 0.7581, 0.5182, 0.7709], ["O", 0.6325, 0.7124, 0.7601], ["O", 0.6142, 0.4974, 0.1116], ["O", 0.1066, 0.3412, 0.4615], ["O", 0.6626, 0.8956, 0.6134], ["O", 0.0971, 0.9357, 0.1721], ["O", 0.2692, 0.3343, 0.2981], ["Mg", 0.6274, 0.0114, 0.7359], ["O", 0.8788, 0.393, 0.054], ["O", 0.3059, 0.0529, 0.196], ["Ta", 0.8113, 0.2779, 0.9584], ["O", 0.7898, 0.9981, 0.8122], ["O", 0.5241, 0.7389, 0.4243], ["O", 0.7435, 0.3104, 0.2115], ["Ta", 0.7364, 0.7609, 0.6342], ["O", 0.4537, 0.4742, 0.4207], ["O", 0.307, 0.2974, 0.0267], ["Ta", 0.7832, 0.753, 0.1141], ["O", 0.8534, 0.8783, 0.1779]]}, "run_times": ["r²SCAN and HSE06 on the channel's crystal in our DFT code (4 atoms): 11 s on 16 vCPUs (Intel Xeon).", "melt, quench and vibrations of the glass with PET-MAD, 6 runs (107 atoms): 2,184 to 2,443 s each on 4 vCPUs (AMD EPYC).", "r²SCAN relaxation of the glass in our DFT code, 6 runs (107 atoms): 145 to 549 s each on 16 vCPUs (AMD EPYC, Intel Xeon).", "levels of the glass in our DFT code, once with HSE06 and twice with dielectric-dependent PBE0, 6 runs (107 atoms): 219 to 254 s each on 16 vCPUs (AMD EPYC).", "melt and quench of the insulator on the channel with PET-MAD, 10 runs (293 atoms): 754 to 2,366 s each on 16 vCPUs (AMD EPYC, Intel Xeon).", "r²SCAN relaxation of the stack in our DFT code, 10 runs (383 atoms): 491 to 1,265 s each on 16 vCPUs (AMD EPYC, Intel Xeon)."]}